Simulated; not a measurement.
{"formula": "Tl2Hg3S4", "space_group": "C2/c", "property": "relaxed structure and ground state", "method": {"name": "r²SCAN+D4", "program": "dft", "in_general": "The crystal is relaxed with density functional theory in a plane-wave PAW code, using r²SCAN+D4, with spin. That is r²SCAN, a meta-GGA functional, with the D4 correction for dispersion forces. DFT starts from a learned potential's guess (PET-MAD or PET-OMat) where that lies near the starting structure, and from the starting structure too where the guess goes far. A few collinear magnetic orders are tried wherever a moment survives, and the relaxation keeps the starting symmetry unless such an order lowers it. All this is at 0 K, for perfectly ordered crystals, without zero-point energy, spin–orbit coupling or a Hubbard U. D4 adds an attraction between pairs of atoms, whose strength goes by their elements, their numbers of neighbours and their estimated charges, and a term for triples. For many elements the pairs' strength can change abruptly with the number of neighbours, which put steps of up to 40 meV per atom in the energies of their measured crystals as we scaled the cells. Such steps turned up with Be, Na, Mg, K, Ca, Cr, Mn, Fe, Co, Ni, Rb, Sr, Tc, Ru, Pd, In, Sn, Cs, Ba, Eu, Re, Os, Tl and Pb, though seldom with some of them. Smaller ones, of up to about 7 meV per atom, also turned up with some of the other elements, most often Mo and W.", "caveats": ["Spin–orbit coupling, which is left out, may narrow this gap. In our tests on 202 insulators with thallium, pooled over methods from PBE and r²SCAN to hybrids and G₀W₀, it took 0.15 eV off the gap in the median, and up to 1.0."]}, "notes": ["The dispersion term of r²SCAN+D4 can change abruptly with an atom's number of neighbours. As we scaled measured crystals' cells, this put steps of up to 13 meV per atom in the energies of some with Tl. We didn't check this crystal or its elements' references for such a step. One could make its cell and energy wrong."], "values": {"volume_Å3_per_atom": 26.01, "density_g_per_cm3": 8.08, "formation_energy_eV_per_atom": -0.318, "band_gap_eV": 1.85, "least_direct_gap_eV": 2.07, "magnetic_order": "none"}, "structure": {"cell": {"a": 11.64, "b": 6.731, "c": 13.144, "beta": 114.57}, "sites": [["Tl", "8f", 0.1778, 0.0768, 0.0524], ["Hg", "4e", 0, 0.122, 0.25], ["Hg", "8f", 0.0583, 0.389, 0.6525], ["S", "8f", 0.0858, 0.3478, 0.4249], ["S", "8f", 0.1785, 0.1145, 0.7533]], "relaxed_in": "r²SCAN+D4", "starting_structure": "a measured one from the Crystallography Open Database", "before_relaxation": {"space_group": "C2/c", "cell": {"a": 11.493, "b": 6.695, "c": 12.937, "beta": 114.98}, "sites": [["Tl", "8f", 0.174, 0.0785, 0.0494], ["Hg", "4e", 0, 0.1252, 0.25], ["Hg", "8f", 0.0616, 0.3869, 0.6522], ["S", "8f", 0.0871, 0.3527, 0.4256], ["S", "8f", 0.1787, 0.1093, 0.7566]]}}, "measured": ["Measured at an unlisted temperature: a = 11.493 Å, b = 6.695 Å, c = 12.937 Å and β = 114.98° (Johnsen et al., Chemistry of Materials, 2011; COD 4000817). The relaxed volume is 3.8% larger. In the measured cell, the relaxed fractional coordinates put every atom within 0.06 Å of its measured place."], "notes_on_the_results": {"notes": ["Relaxed Tl₂Hg₃S₄: space group C2/c, 18 atoms in the primitive cell, 26.01 Å³ per atom, 8.08 g/cm³", "Neighbours: Tl has 4 S at 2.94 to 3.26 Å, 1 Tl at 3.48 Å and 1 Hg at 3.61 Å [TlS₄, all to one side, with angles of 72 to 160°; 1 more S at 3.69 Å]. Hg1 has 4 S (2 at 2.58 and 2 at 2.60 Å) [HgS₄ tetrahedron, angles 105 to 113°]. Hg2 has 4 S (2 at 2.36, 1 at 3.15 and 1 at 3.17 Å, the nearest two 168° apart), 1 Hg at 3.36 Å and 1 Tl at 3.61 Å [HgS₄, with angles of 85 to 168°]. S1 has 3 Hg (1 at 2.36, 1 at 2.58 and 1 at 3.15 Å, the nearest two 97° apart) and 2 Tl at 3.06 and 3.26 Å. S2 has 3 Hg (1 at 2.36, 1 at 2.60 and 1 at 3.17 Å, the nearest two 101° apart) and 2 Tl at 2.94 and 3.18 Å.", "Formation energy: −0.318 eV per atom, from hcp Tl (space group P6_3/mmc), solid Hg (space group R-3m) and orthorhombic S₈ (space group Fddd).", "Magnetism: no moments survive from a start with parallel spins.", "Band gap (r²SCAN+D4): 1.85 eV, indirect, from the zone-boundary point k = (0.5, 0.5, 0) to Γ. The least direct gap is 2.07 eV, at the zone-boundary point k = (0.5, 0.5, 0). Spin–orbit coupling, which is left out, may narrow this gap. In our tests on 202 insulators with thallium, pooled over methods from PBE and r²SCAN to hybrids and G₀W₀, it took 0.15 eV off the gap in the median, and up to 1.0. Here k is in the reciprocal axes of the conventional cell."]}, "run_times": {"this_calculation": ["r²SCAN+D4 single point (18 atoms, 24 k-points, spin-polarised): 23 s on 4 vCPUs (AMD EPYC).", "r²SCAN+D4 relaxation, 2 runs (18 atoms): 11 s (24 k-points, 8 steps) and 24 s (100 k-points, 2 steps) on 16 vCPUs.", "r²SCAN+D4 single point with band energies, 2 runs (18 atoms, 24 k-points): 10 s (bands at 42 k-points) and 14 s (bands at 54 k-points) on 16 vCPUs.", "r²SCAN+D4 single point with band energies (18 atoms, 24 k-points, bands at 15 k-points): 9 s on 4 vCPUs (AMD EPYC).", "Together these used 18 vCPU-minutes."]}}